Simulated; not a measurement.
{"formula": "ScNi2Ir", "space_group": "P4/mmm", "property": "orbital make-up of the electronic states", "method": {"name": "r²SCAN, with Löwdin's projections of the states", "program": "our DFT code", "known_error": "In our tests on 61 crystals, our DFT code and VASP agreed within 0.05 eV on a centre and 1 point on a share nine times in ten, but another choice of orbitals often changes a share by 10 to 60% of itself, and typically moves a centre by 0.1 eV, or by 0.3 for an early metal's d and 0.7 for a metal's p."}, "notes": ["Our DFT code projects the states on free atoms' orbitals, made orthogonal by Löwdin's method, and our own script averages over energy, so counts and shares are approximate.", "A shell's centre is the mean energy of the middle 80% of its filled states, over all its element's atoms, and its marks are the means around their 10% and 90% points. Its count includes its share of the bonds, so a formally empty shell has one too.", "Energies are from the Fermi level, and states are counted down to −12 eV, or −17 for Sc 3d. A shell may have gaps between its marks, so its centre is a mean and needn't be a level. Weight in a distant band can pull a mark far out, and the centre too.", "Densities of states are of both spins, and are converged to about 5%, except beside narrow peaks and in dips. Those at the Fermi level are averaged over about 0.1 eV, so beside a steep edge they take in its tail.", "The rest of the states lies in shells that aren't named, such as most elements' outer s, or in no orbital, as between the atoms. Most metals' empty p shells aren't projected on, so their neighbours' counts and shares take in part of that weight.", "The d shell of Sc is wide enough to take in part of the neighbours' states, so its weight in the filled states and at the Fermi level can be too high.", "These states are calculated without spin–orbit coupling, which would split Ir 5d.", "The remaining notes are on the crystal's structure and ground state.", "r²SCAN can give a metal moments that are too large, or that the real one lacks, and can choose the wrong order."], "values": {"filled_shells": {"Sc 3d": {"electrons_per_atom": 2.0, "centre_eV": -2.66, "lower_mark_eV": -4.8, "upper_mark_eV": -0.6}, "Ni 3d": {"electrons_per_atom": 8.8, "centre_eV": -1.87, "lower_mark_eV": -3.6, "upper_mark_eV": -0.7}, "Ir 5d": {"electrons_per_atom": 8.1, "centre_eV": -2.75, "lower_mark_eV": -4.5, "upper_mark_eV": -0.7}}, "states_at_the_fermi_level_per_eV_per_atom": 0.72, "mean_states_per_eV_per_atom_in_ranges_from_the_fermi_level": {"−1.5 to 0 eV": 1.72, "−0.3 to 0 eV": 0.84, "0 to 0.3 eV": 0.63, "0 to 1.5 eV": 0.37}, "shares_at_the_fermi_level_percent": {"Ni 3d": 41, "Ir 5d": 27, "Sc 3d": 12, "the rest": 19}, "states_at_the_fermi_level_per_eV_per_atom_of_its_element": {"Sc 3d": 0.36, "Ni 3d": 0.59, "Ir 5d": 0.77}}, "structure": {"cell": {"a": 3.765, "c": 3.783}, "sites": [["Sc", "1a", 0, 0, 0], ["Ni", "2e", 0, 0.5, 0.5], ["Ir", "1c", 0.5, 0.5, 0]], "relaxed_in": "r²SCAN", "starting_structure": "a calculated one from the Alexandria database"}, "ground_state": {"method": "r²SCAN", "program": "our DFT code", "energy_above_hull_meV_per_atom": 84, "magnetic_order": "ferromagnetic"}, "notes_on_the_results": {"notes": ["Within 1.5 eV of the Fermi level the density of states, per eV and atom and averaged over about 0.1 eV, is highest (2.74) at −1.35 eV. It stays above half of that from −2.58 to −0.58 eV, which reaches beyond those 1.5 eV. Within 1.5 eV of the Fermi level it is lowest (0.15) at +1.25 eV."]}, "run_times": {"this_property": ["Our DFT code, r²SCAN single point with density of states (4 atoms, 900 k-points, 5,508-point k-mesh for the density of states, spin-polarised): 49 s on 4 vCPUs (AMD EPYC)."]}}